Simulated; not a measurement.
{"material": "amorphous SiO₂/largely crystalline HfO₂ with an oxide layer of 75% Ce and 25% Sr", "family": "dipole layers between amorphous silica and largely crystalline hafnia", "design": {"dopant": "Sr", "codopant": "Ce", "share": 75}, "added_cations_1e14_per_cm2": {"Ce": 5.44, "Sr": 1.81}, "method": "Learned potentials made this structure. NEP89 quenched the two films, and PET-MAD relaxed them, and then, with every mass set to 25 u, melted the middle of the stack at 5000 K, held it at 3200 K for 4.5 ps, cooled it to 1400 K in 9 ps and then to 100 K, and relaxed it. r²SCAN at 500 eV (PAW, Γ point, dipole correction) then relaxed it for up to 12 steps, towards 0.12 eV/Å. Atoms tagged 0 stayed where the potentials put them, and those tagged 2 moved as one body. The undoped stacks' and crystalline oxides' values were calculated beforehand in the DFT code, with the same PAW files. A threshold shift is the vacuum step of a blank, which is the same stack with a layer of HfO₂, less this stack's.", "check_against_measurements": "This method missed its check: for six elements, differences between mean shifts were 0.32 V off, where 0.25 was allowed and predicting no change gives 0.44. That supports a large change's direction, and not its size. The other quantities are unchecked. No measured shift was compared for Ce. Measured with Sr alone, in other stacks: the most negative of five caps of unknown dose (Kirsch et al., Applied Physics Letters, 2008), whose shifts were 0.25 to 0.6 V in size (Sivasubramani et al., VLSI Symposium 2007).", "limits": "There is no silicon channel, gate metal or fixed charge, and the layer was put at the interface by hand. The potentials have no explicit long-range electrostatics. PET-MAD's energies favour large dipoles more than r²SCAN's do, so it probably exaggerates differences between layers. The slab's free faces can set its gap. The melt's height is fixed by an assumed volume for each oxide, which the added thickness mostly repeats.", "note": "This is one small glass. Its step scatters from glass to glass by 0.6 to 1.2 V, depending on the layer, so only the mean of many is a prediction. A state's shares are as the DFT code divides it among the atoms, and another division would give other shares.", "zero_of_the_shifts": "The blank only adds HfO₂ to HfO₂, which should shift nothing, yet its vacuum step lies 0.26 ± 0.05 V from that of the stack with no layer, for an unknown cause. So the zero of these shifts is unsure by about that much, and those from the blank were mostly more negative than the measured ones.", "threshold_shift_of_all_cells_V": {"mean": -0.599, "standard_error": 0.063, "cells": 122, "mean_from_the_stack_with_no_layer": -0.347}, "r2SCAN": {"vacuum_step_hafnia_less_silica_eV": -1.251, "slab_gap_eV": 1.45, "highest_filled_state_shares": {"O": 0.92, "Si": 0.04, "Hf": 0.0, "Ce": 0.03, "Sr": 0.01}, "lowest_empty_state_shares": {"O": 0.05, "Si": 0.0, "Hf": 0.0, "Ce": 0.95, "Sr": 0.0}, "threshold_shift_V": -0.357, "largest_force_left_eV_per_angstrom": 0.174, "dopants": {"Ce": {"effective_coordination_number": 5.34, "oxygen_bond_angstrom": 2.25, "share_of_its_oxygens_on_Si": 0.38, "share_of_its_oxygens_on_Hf": 0.62}, "Sr": {"effective_coordination_number": 5.6, "oxygen_bond_angstrom": 2.587, "share_of_its_oxygens_on_Si": 0.62, "share_of_its_oxygens_on_Hf": 0.23}}, "Si_O_Si_bridges": 40, "oxygens_on_one_Si": 16, "O_O_bonds": 0}, "structure_from_the_learned_potentials": {"cell_angstrom": [10.5, 10.5, 29.0], "elements": "O O O Si O Si O Si O O O Si Si O Si O Si O O Si O O O Si Si O O O Si Si O Si O Si O Si O Si O Si O O Si O Si O O O O Si O O O O O O O O O O Si O Si O Si O O O O O Si O Hf Hf O Hf O O O O O O Hf O Hf Hf O Hf O Hf O O O O O Hf Hf Hf O O Hf O Hf O O O O Hf Hf O O O Hf O O O Hf O O Hf O O O Hf O O O O O O Hf O Hf O O O Hf O O Hf O O Hf O Ce Ce O Sr O Ce O Ce Ce O O O Ce O O Sr O O O O O O", "tags": "1110100110100011111010010000001110010101011001001011010100111100100011102221121221221211112211121112121211212121221211222122212121112122121212211111111111111111111111", "positions_angstrom": [[2.536, 5.884, 9.744], [4.264, 2.592, 11.871], [4.472, 0.261, 9.615], [3.048, 6.274, 8.298], [7.766, 4.439, 9.564], [3.704, 4.766, 5.833], [3.866, 1.414, 7.343], [5.865, 2.755, 12.361], [9.047, 6.013, 16.789], [5.513, 8.206, 5.218], [4.918, 4.047, 9.816], [8.765, 9.824, 6.151], [5.03, 0.634, 8.16], [2.208, 0.648, 5.394], [3.844, 9.152, 16.296], [9.107, 7.672, 19.284], [5.767, 7.415, 8.85], [10.264, 8.161, 13.327], [8.492, 1.583, 9.702], [8.962, 6.721, 6.342], [5.968, 6.329, 10.074], [8.94, 5.704, 7.622], [10.147, 10.12, 5.306], [2.577, 6.262, 11.327], [7.987, 1.631, 8.137], [7.657, 6.452, 5.371], [0.04, 3.918, 8.779], [5.44, 9.821, 7.268], [5.764, 9.775, 5.661], [8.961, 4.293, 8.418], [2.549, 9.562, 15.468], [10.0, 6.938, 12.242], [0.672, 1.284, 9.105], [3.611, 1.467, 5.743], [2.461, 5.691, 5.23], [6.335, 4.745, 10.286], [8.666, 0.412, 7.34], [8.463, 8.784, 10.135], [1.766, 6.825, 7.477], [0.626, 10.139, 8.931], [6.324, 6.992, 7.415], [1.087, 6.792, 11.714], [3.63, 3.678, 10.768], [6.371, 1.542, 8.21], [6.106, 6.777, 5.81], [9.671, 9.411, 9.261], [8.414, 3.063, 7.488], [5.112, 5.533, 5.407], [1.714, 9.568, 9.962], [1.471, 6.856, 5.868], [5.265, 9.441, 15.57], [6.94, 8.492, 9.452], [4.819, 0.511, 5.066], [3.01, 4.759, 11.823], [8.879, 8.308, 6.747], [6.533, 1.578, 11.462], [3.632, 4.993, 7.453], [3.628, 3.132, 5.42], [3.586, 7.365, 11.902], [0.501, 2.834, 11.299], [7.431, 5.869, 16.675], [6.412, 4.227, 11.832], [1.202, 9.896, 5.813], [1.726, 8.403, 5.333], [8.053, 1.114, 11.195], [1.096, 9.805, 7.417], [4.09, 7.516, 8.496], [7.354, 10.024, 5.334], [8.017, 9.949, 11.221], [2.532, 2.955, 9.793], [0.826, 2.803, 9.771], [10.402, 6.494, 5.6], [4.018, 9.383, 23.5], [9.274, 9.378, 23.512], [5.164, 0.63, 23.934], [7.982, 9.451, 19.753], [1.474, 0.598, 20.328], [0.238, 2.378, 22.115], [1.321, 6.172, 17.88], [5.49, 5.882, 22.115], [5.16, 4.133, 23.929], [6.762, 7.609, 20.245], [4.014, 5.88, 23.499], [8.02, 2.378, 21.929], [7.267, 9.257, 15.886], [1.355, 0.63, 22.397], [4.041, 9.763, 17.844], [5.232, 3.991, 17.633], [9.006, 7.535, 11.011], [2.582, 5.762, 16.182], [0.241, 9.38, 22.117], [8.015, 5.882, 21.928], [6.779, 7.268, 16.286], [1.84, 4.101, 20.168], [4.54, 2.769, 19.082], [1.35, 7.629, 22.393], [5.443, 0.909, 18.534], [2.689, 2.19, 19.724], [1.418, 7.644, 20.297], [2.724, 0.635, 23.873], [2.605, 9.47, 19.696], [10.417, 7.624, 23.927], [2.481, 5.998, 19.743], [5.16, 7.63, 23.93], [6.712, 9.566, 18.12], [9.31, 0.223, 19.148], [7.978, 0.63, 23.89], [10.107, 4.186, 17.027], [4.015, 2.38, 23.502], [7.634, 9.072, 13.97], [2.763, 5.877, 21.91], [4.084, 5.508, 18.618], [1.352, 4.128, 22.395], [2.769, 9.391, 21.912], [6.721, 4.539, 16.097], [5.495, 9.383, 22.12], [10.362, 7.71, 17.791], [8.97, 3.346, 15.668], [2.721, 4.131, 23.868], [9.272, 2.376, 23.512], [0.235, 5.877, 22.112], [2.272, 6.77, 14.54], [7.975, 7.631, 23.885], [6.606, 4.131, 22.411], [10.417, 4.127, 23.929], [9.387, 4.645, 19.079], [2.768, 2.378, 21.911], [9.398, 8.919, 16.553], [2.721, 7.632, 23.862], [5.342, 2.017, 16.723], [8.022, 5.802, 19.874], [4.002, 0.504, 19.932], [9.27, 5.876, 23.511], [6.758, 5.674, 18.219], [7.974, 4.129, 23.885], [8.024, 9.388, 21.929], [7.112, 2.446, 15.683], [10.422, 0.627, 23.932], [1.23, 9.142, 18.157], [6.61, 0.631, 22.414], [3.834, 7.779, 19.836], [5.494, 2.38, 22.121], [6.605, 7.631, 22.412], [0.158, 0.864, 15.098], [5.299, 7.559, 18.417], [2.15, 8.566, 13.446], [7.184, 2.481, 18.098], [5.815, 8.64, 12.308], [8.935, 1.493, 12.48], [9.556, 10.253, 13.754], [1.214, 10.324, 12.654], [8.555, 2.41, 19.625], [0.408, 0.566, 17.202], [10.136, 2.456, 18.021], [7.026, 4.144, 20.357], [6.232, 2.578, 13.896], [2.814, 0.506, 11.106], [3.845, 9.955, 12.477], [2.134, 1.556, 17.928], [10.352, 3.539, 13.464], [9.468, 5.587, 12.805], [4.003, 4.453, 16.207], [3.775, 7.532, 16.718], [7.917, 0.651, 15.701], [6.806, 0.65, 20.2], [1.114, 4.416, 15.815]]}, "structure_after_r2SCAN": {"cell_angstrom": [10.5, 10.5, 29.0], "elements": "O O O Si O Si O Si O O O Si Si O Si O Si O O Si O O O Si Si O O O Si Si O Si O Si O Si O Si O Si O O Si O Si O O O O Si O O O O O O O O O O Si O Si O Si O O O O O Si O Hf Hf O Hf O O O O O O Hf O Hf Hf O Hf O Hf O O O O O Hf Hf Hf O O Hf O Hf O O O O Hf Hf O O O Hf O O O Hf O O Hf O O O Hf O O O O O O Hf O Hf O O O Hf O O Hf O O Hf O Ce Ce O Sr O Ce O Ce Ce O O O Ce O O Sr O O O O O O", "tags": "1110100110100011111010010000001110010101011001001011010100111100100011102221121221221211112211121112121211212121221211222122212121112122121212211111111111111111111111", "positions_angstrom": [[2.5, 5.811, 9.697], [4.175, 2.558, 11.684], [4.461, 0.242, 9.622], [3.048, 6.274, 8.298], [7.768, 4.434, 9.548], [3.704, 4.766, 5.833], [3.866, 1.414, 7.343], [5.741, 2.677, 12.235], [8.358, 6.39, 16.592], [5.513, 8.206, 5.218], [4.899, 4.081, 9.718], [8.765, 9.824, 6.151], [5.03, 0.634, 8.16], [2.208, 0.648, 5.394], [3.093, 9.524, 15.964], [8.129, 8.178, 18.934], [5.751, 7.404, 8.836], [9.978, 8.058, 13.121], [8.482, 1.614, 9.698], [8.962, 6.721, 6.342], [5.985, 6.322, 10.046], [8.94, 5.704, 7.622], [10.147, 10.12, 5.306], [2.474, 6.216, 11.268], [7.987, 1.631, 8.137], [7.657, 6.452, 5.371], [0.04, 3.918, 8.779], [5.44, 9.821, 7.268], [5.764, 9.775, 5.661], [8.961, 4.293, 8.418], [1.832, 9.727, 15.027], [9.832, 6.798, 12.068], [0.66, 1.256, 9.099], [3.611, 1.467, 5.743], [2.461, 5.691, 5.23], [6.323, 4.734, 10.234], [8.666, 0.412, 7.34], [8.42, 8.758, 10.057], [1.766, 6.825, 7.477], [0.589, 10.097, 8.913], [6.324, 6.992, 7.415], [0.933, 6.665, 11.561], [3.594, 3.714, 10.635], [6.371, 1.542, 8.21], [6.106, 6.777, 5.81], [9.633, 9.38, 9.19], [8.414, 3.063, 7.488], [5.112, 5.533, 5.407], [1.654, 9.54, 9.969], [1.471, 6.856, 5.868], [4.549, 9.884, 15.365], [6.865, 8.544, 9.422], [4.819, 0.511, 5.066], [3.004, 4.748, 11.762], [8.879, 8.308, 6.747], [6.427, 1.43, 11.412], [3.632, 4.993, 7.453], [3.628, 3.132, 5.42], [3.399, 7.415, 11.77], [0.644, 2.708, 11.289], [6.741, 6.302, 16.321], [6.381, 4.106, 11.736], [1.202, 9.896, 5.813], [1.726, 8.403, 5.333], [8.004, 1.109, 11.156], [1.096, 9.805, 7.417], [4.09, 7.516, 8.496], [7.354, 10.024, 5.334], [8.067, 9.942, 11.154], [2.499, 3.009, 9.644], [0.824, 2.799, 9.724], [10.402, 6.494, 5.6], [2.967, 9.847, 23.157], [8.223, 9.842, 23.169], [4.113, 1.094, 23.591], [7.028, 9.916, 19.454], [0.437, 1.045, 19.978], [-0.813, 2.842, 21.772], [0.483, 6.579, 17.586], [4.439, 6.346, 21.772], [4.109, 4.596, 23.586], [5.787, 8.061, 19.929], [2.963, 6.343, 23.156], [6.969, 2.842, 21.586], [6.588, 9.738, 15.617], [0.304, 1.094, 22.054], [3.111, 10.126, 17.52], [4.624, 4.329, 17.554], [8.909, 7.425, 10.809], [2.062, 5.97, 16.048], [-0.81, 9.844, 21.774], [6.964, 6.345, 21.585], [6.159, 7.734, 15.932], [0.928, 4.572, 19.81], [3.574, 3.142, 18.766], [0.299, 8.092, 22.05], [4.388, 1.181, 18.28], [1.64, 2.626, 19.328], [0.399, 8.076, 19.927], [1.673, 1.098, 23.529], [1.614, 9.902, 19.367], [9.366, 8.088, 23.584], [1.591, 6.46, 19.419], [4.109, 8.094, 23.587], [5.763, 9.93, 17.87], [8.31, 0.742, 18.862], [6.927, 1.094, 23.547], [9.537, 4.666, 17.022], [2.964, 2.843, 23.159], [7.14, 9.679, 13.752], [1.712, 6.34, 21.567], [3.2, 5.922, 18.264], [0.3, 4.592, 22.052], [1.718, 9.855, 21.569], [6.191, 4.962, 15.655], [4.444, 9.847, 21.777], [9.537, 8.118, 17.55], [8.588, 3.554, 15.691], [1.67, 4.595, 23.525], [8.221, 2.839, 23.168], [-0.816, 6.341, 21.768], [1.861, 6.729, 14.277], [6.924, 8.094, 23.542], [5.555, 4.594, 22.068], [9.366, 4.591, 23.586], [8.61, 5.19, 19.029], [1.717, 2.842, 21.568], [8.679, 9.254, 16.17], [1.67, 8.096, 23.519], [4.847, 2.374, 16.681], [7.115, 6.295, 19.564], [2.957, 0.924, 19.672], [8.218, 6.34, 23.168], [5.961, 6.15, 17.832], [6.923, 4.593, 23.542], [6.973, 9.852, 21.586], [6.653, 2.869, 15.628], [9.37, 1.091, 23.589], [0.297, 9.629, 17.816], [5.559, 1.095, 22.071], [2.871, 8.217, 19.488], [4.443, 2.844, 21.778], [5.554, 8.095, 22.069], [-0.408, 1.164, 14.917], [4.441, 7.965, 18.094], [1.869, 8.522, 13.136], [6.691, 3.453, 17.758], [5.548, 9.266, 11.813], [8.812, 1.574, 12.436], [9.368, 10.193, 13.612], [0.775, 10.34, 12.446], [7.74, 2.934, 19.42], [-0.631, 1.094, 16.999], [9.633, 3.02, 18.198], [5.979, 4.668, 19.98], [5.935, 2.528, 13.793], [2.487, 0.691, 11.066], [3.463, 10.115, 12.432], [1.324, 1.81, 17.55], [10.188, 3.456, 13.512], [9.291, 5.442, 12.604], [3.544, 4.745, 15.99], [3.076, 7.896, 16.377], [7.336, 1.057, 16.023], [5.79, 1.113, 19.848], [0.616, 4.587, 15.865]]}, "run_times": ["melt and quench of 2 cells with the learned potential PET-MAD, 64 runs (166 atoms): 2,033 to 5,588 s each on 4 vCPUs (AMD EPYC, Intel Xeon).", "r²SCAN relaxation, 128 runs (166 atoms): 487 to 14,001 s each on 16 vCPUs (AMD EPYC, Intel Xeon).", "HSE06 single point, 4 runs (166 atoms): 531 to 1,068 s each on 16 vCPUs (AMD EPYC, Intel Xeon)."]}